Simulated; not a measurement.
{"formula": "MnAu3In", "space_group": "P2_1/m", "property": "orbital make-up of the electronic states", "method": {"name": "r²SCAN, with Löwdin's projections of the states", "program": "our DFT code", "known_error": "In our tests on 61 crystals, our DFT code and VASP agreed within 0.05 eV on a centre and 1 point on a share nine times in ten, but another choice of orbitals often changes a share by 10 to 60% of itself, and typically moves a centre by 0.1 eV, or by 0.3 for an early metal's d and 0.7 for a metal's p."}, "notes": ["Our DFT code projects the states on free atoms' orbitals, made orthogonal by Löwdin's method, and our own script averages over energy, so counts and shares are approximate.", "A shell's centre is the mean energy of the middle 80% of its filled states, over all its element's atoms, and its marks are the means around their 10% and 90% points. Its count includes its share of the bonds, so a formally empty shell has one too.", "Energies are from the Fermi level, and states are counted down to −12 eV, or −17 for In 5s and In 5p. A shell may have gaps between its marks, so its centre is a mean and needn't be a level. Weight in a distant band can pull a mark far out, and the centre too.", "Densities of states are of both spins, and are converged to about 5%, except beside narrow peaks and in dips. Those at the Fermi level are averaged over about 0.1 eV, so beside a steep edge they take in its tail.", "The rest of the states lies in shells that aren't named, such as most elements' outer s, or in no orbital, as between the atoms. Most metals' empty p shells aren't projected on, so their neighbours' counts and shares take in part of that weight.", "These states are calculated without spin–orbit coupling, which would split Au 5d and In 5p.", "The remaining notes are on the crystal's structure and ground state.", "r²SCAN can give a metal moments that are too large, or that the real one lacks, and can choose the wrong order."], "values": {"filled_shells": {"Mn 3d": {"electrons_per_atom": 5.5, "centre_eV": -3.56, "lower_mark_eV": -5.5, "upper_mark_eV": -1.9}, "Au 5d": {"electrons_per_atom": 9.7, "centre_eV": -4.99, "lower_mark_eV": -6.5, "upper_mark_eV": -3.3}, "In 5s": {"electrons_per_atom": 1.3, "centre_eV": -6.48, "lower_mark_eV": -9.3, "upper_mark_eV": -1.3}, "In 5p": {"electrons_per_atom": 2.7, "centre_eV": -4.02, "lower_mark_eV": -7.5, "upper_mark_eV": -0.7}}, "states_at_the_fermi_level_per_eV_per_atom": 0.26, "mean_states_per_eV_per_atom_in_ranges_from_the_fermi_level": {"−1.5 to 0 eV": 0.31, "−0.3 to 0 eV": 0.27, "0 to 0.3 eV": 0.29, "0 to 1.5 eV": 0.39}, "shares_at_the_fermi_level_percent": {"In 5p": 26, "Mn 3d": 20, "Au 5d": 14, "In 5s": 5, "the rest": 35}, "states_at_the_fermi_level_per_eV_per_atom_of_its_element": {"Mn 3d": 0.26, "Au 5d": 0.059, "In 5s": 0.07, "In 5p": 0.34}}, "structure": {"cell": {"a": 4.973, "b": 4.922, "c": 7.726, "beta": 108.88}, "sites": [["Mn", "2e", 0.1223, 0.25, 0.2876], ["Au", "2e", 0.5273, 0.25, 0.109], ["Au", "2e", 0.7186, 0.25, 0.5026], ["Au", "2e", 0.9195, 0.25, 0.8994], ["In", "2e", 0.3158, 0.25, 0.7023]], "relaxed_in": "r²SCAN", "starting_structure": "a calculated one from the Alexandria database"}, "ground_state": {"method": "r²SCAN", "program": "our DFT code", "energy_above_hull_meV_per_atom": 47, "magnetic_order": "antiferromagnetic"}, "notes_on_the_results": {"notes": ["Within 1.5 eV of the Fermi level the density of states, per eV and atom and averaged over about 0.1 eV, is highest (0.93) at the upper end of that range. Within 1.5 eV of the Fermi level it is lowest (0.25) at −0.05 eV.", "The remaining notes are on the crystal's structure and ground state.", "Against the structure on which the magnetic orders were first compared, the lowest one's relaxation shifts atoms by up to 0.04 Å."]}, "run_times": {"this_property": ["Our DFT code, r²SCAN single point with density of states (20 atoms, 147 k-points, 910-point k-mesh for the density of states, spin-polarised): 4.8 min on 16 vCPUs (AMD EPYC)."]}}